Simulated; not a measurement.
{"material": "amorphous BeO on monolayer WS₂", "family": "amorphous insulators on monolayer channels", "design": {"channel": "WS2", "host": "Be", "guest": null, "share": 0.5, "nitrogen": 0}, "what": "one periodic stack of amorphous BeO and monolayer WS₂, with two interfaces", "formula": "Be84W12H8O88S24", "method": "A stack is periodic, with one perfect trigonal prismatic sheet of 12 formula units between the two faces of a film of the insulator. The film was melted and quenched alone by the learned potential PET-MAD, with every mass set to 25 u, and four hydrogens on each face, which extra anions balance (two H₂O in an oxide). Restraints kept it within 21 Å, the anions apart, and each hydrogen on an anion near its face. That potential, with D3's dispersion, laid the sheet on the film and set the stack's height. Then r²SCAN+rVV10 relaxed its atoms for up to about eight steps at Γ, and r²SCAN at one other k-point lined up the sheet and the film's middle by the potentials at their atoms. The insulator's edges are medians over 6 cells of the glass alone, which PET-MAD quenched and r²SCAN relaxed. They are from PBE0 with 1/ε∞ of exact exchange, in one snapshot of PET-MAD's zero-point and 300 K vibrations. The sheet is cut from the 2H crystal, as r²SCAN+rVV10 relaxes that. Its edges are the free sheet's in HSE06, each moved as spin–orbit coupling moves r²SCAN's. The code is our DFT code, but for the crystal, the spin–orbit shifts and the glass's ε∞, which are VASP's.", "check_against_measurements": {"summary": "This method failed its check, against 20 barriers for holes by photoemission on MoS₂ and WS₂ of one or more layers. A change of insulator was 1.31 eV off (root mean square), where 0.5 was allowed and predicting no change gives 1.28. The values were 1.0 eV off, and the worst, one each of TiO₂ and ZnO, 2.5 eV. Three changes of channel on silica were 0.95 eV off, against 0.57. Six conduction edges by internal photoemission were from 0.4 eV too low to 1.4 eV too high. These figures are from before hydrogen was tethered to the anions in the melt. The channel's gap, which the barrier for electrons subtracts, is unchecked, as are the density, the permittivity and the bonds.", "properties": {}}, "caveats": ["The barriers rest on the dipoles of the film's faces, which the potential and the assumed amount of hydrogen set, and the standard errors leave that out. The potential feels no long-range field, and nothing keeps a film unpolarised. So a stack's barriers are for the film's middle, between faces whose own can differ by 2 eV. An insulator that is grown on a sheet may meet it quite differently, and its screening of the sheet's gap isn't included.", "A stack has a gap if r²SCAN gives it over 0.3 eV at its one k-point. The others are averaged in, and the mean is unsound if they are the majority.", "By our own rule, a cell is partly crystallised if its cations' strongest Bragg peak is over half a perfect crystal's. Glassy ones have 0.15 to 0.4 of it, and some lie between.", "The hybrid's gaps of these glasses can miss those of real films by about 2 eV either way. Silica's is 9.9 eV against a measured 8.9 (Afanas'ev and Stesmans, 2000).", "The quick quench leaves defects in some films, such as molecules of water, or silicon with under four anions."], "this_stack": {"electron_barrier_ev": 3.904, "hole_barrier_ev": 2.342, "r2scan_gap_at_one_k_point_ev": 2.229}, "mean_of_all_stacks": {"electron_barrier_ev": 3.694, "hole_barrier_ev": 2.551, "percent_with_a_gap": 100.0}, "partly_crystallised": false, "strongest_bragg_peak_of_the_cations": 0.189, "closest_pair_across_without_hydrogen": {"atoms": "S–O", "angstrom": 3.16}, "hydrogens_on_no_anion": 0, "oxygens_with_two_or_more_hydrogens": 1, "quench_ps": 14.7, "structure_from_learned_potential": {"lattice_angstrom": [[10.97, 0.0, 0.0], [-5.485, 9.5, 0.0], [0.0, 0.0, 23.917]], "sites_fractional": [["W", 0.1591, 0.65, 0.0615], ["S", 0.8256, 0.3173, 0.9965], ["S", 0.8265, 0.3165, 0.1254], ["W", 0.3255, 0.983, 0.0612], ["S", 0.9923, 0.6497, 0.9961], ["S", 0.9919, 0.6495, 0.127], ["W", 0.159, 0.1501, 0.0613], ["S", 0.8261, 0.8157, 0.9958], ["S", 0.8259, 0.8166, 0.1267], ["W", 0.3259, 0.483, 0.0615], ["S", 0.993, 0.1502, 0.9954], ["S", 0.9918, 0.1502, 0.1265], ["W", 0.4909, 0.8152, 0.0605], ["S", 0.1601, 0.484, 0.996], ["S", 0.1586, 0.483, 0.1268], ["W", 0.4921, 0.3165, 0.0613], ["S", 0.1589, 0.9835, 0.9958], ["S", 0.1592, 0.9837, 0.1267], ["W", 0.6592, 0.6497, 0.0613], ["S", 0.326, 0.3168, 0.9959], ["S", 0.3257, 0.3166, 0.1269], ["W", 0.8271, 0.983, 0.0606], ["S", 0.4924, 0.649, 0.9958], ["S", 0.4926, 0.6505, 0.1266], ["W", 0.6583, 0.1495, 0.0604], ["S", 0.3248, 0.8164, 0.9957], ["S", 0.3258, 0.8168, 0.1267], ["W", 0.8256, 0.4839, 0.0615], ["S", 0.492, 0.15, 0.9956], ["S", 0.4932, 0.1501, 0.1264], ["W", 0.9926, 0.8166, 0.0615], ["S", 0.6594, 0.4832, 0.9959], ["S", 0.6588, 0.4829, 0.1265], ["W", 0.9935, 0.3165, 0.0609], ["S", 0.6591, 0.9828, 0.9953], ["S", 0.6588, 0.9819, 0.1243], ["Be", 0.122, 0.7045, 0.6281], ["O", 0.783, 0.0406, 0.5117], ["O", 0.7677, 0.4971, 0.6659], ["Be", 0.3735, 0.8664, 0.327], ["Be", 0.878, 0.6343, 0.6344], ["Be", 0.8235, 0.6915, 0.2926], ["O", 0.8694, 0.1771, 0.4161], ["Be", 0.3146, 0.2605, 0.3948], ["Be", 0.8308, 0.5379, 0.4225], ["Be", 0.6374, 0.2938, 0.5136], ["Be", 0.3435, 0.3836, 0.5523], ["Be", 0.8682, 0.0609, 0.8047], ["Be", 0.8998, 0.2263, 0.6383], ["Be", 0.5055, 0.5095, 0.7833], ["Be", 0.8699, 0.7448, 0.4763], ["Be", 0.8155, 0.937, 0.2816], ["O", 0.7083, 0.5384, 0.3875], ["Be", 0.4648, 0.9865, 0.4856], ["O", 0.3351, 0.2033, 0.3387], ["O", 0.2332, 0.3802, 0.5939], ["O", 0.6834, 0.5945, 0.2618], ["O", 0.9222, 0.6429, 0.4681], ["O", 0.7128, 0.6952, 0.493], ["Be", 0.2483, 0.5267, 0.6056], ["O", 0.2963, 0.1812, 0.4525], ["O", 0.2661, 0.6076, 0.544], ["O", 0.3985, 0.6272, 0.6433], ["Be", 0.8707, 0.3089, 0.7813], ["O", 0.0422, 0.503, 0.2759], ["O", 0.5247, 0.6241, 0.3346], ["O", 0.5199, 0.0045, 0.7844], ["O", 0.7673, 0.2719, 0.5002], ["O", 0.8758, 0.8816, 0.6783], ["O", 0.006, 0.0834, 0.5867], ["Be", 0.9711, 0.6067, 0.5247], ["Be", 0.1021, 0.7914, 0.3092], ["Be", 0.014, 0.0016, 0.7809], ["O", 0.8974, 0.4912, 0.5691], ["Be", 0.9378, 0.5498, 0.2585], ["O", 0.2398, 0.1361, 0.8191], ["Be", 0.6077, 0.7526, 0.4695], ["Be", 0.0297, 0.2495, 0.7277], ["O", 0.9569, 0.8674, 0.5176], ["Be", 0.28, 0.1141, 0.5971], ["Be", 0.6671, 0.921, 0.5519], ["Be", 0.3912, 0.4898, 0.4468], ["O", 0.0298, 0.418, 0.4896], ["O", 0.1969, 0.0194, 0.5434], ["O", 0.0218, 0.742, 0.661], ["O", 0.5733, 0.295, 0.274], ["Be", 0.8065, 0.4072, 0.7036], ["Be", 0.2987, 0.6913, 0.6686], ["O", 0.4563, 0.6035, 0.7558], ["O", 0.7028, 0.1353, 0.2348], ["O", 0.969, 0.3715, 0.8795], ["O", 0.6258, 0.0554, 0.5824], ["O", 0.1264, 0.933, 0.3308], ["Be", 0.7108, 0.2768, 0.2618], ["O", 0.9066, 0.2447, 0.5727], ["O", 0.5154, 0.5082, 0.565], ["O", 0.4908, 0.3488, 0.6633], ["Be", 0.3424, 0.6364, 0.7728], ["O", 0.7471, 0.8653, 0.5913], ["Be", 0.5865, 0.3969, 0.4228], ["O", 0.6661, 0.8465, 0.2463], ["O", 0.3545, 0.8397, 0.5012], ["Be", 0.4563, 0.897, 0.7358], ["Be", 0.6186, 0.4847, 0.6894], ["Be", 0.26, 0.755, 0.5516], ["Be", 0.4904, 0.6344, 0.6954], ["Be", 0.795, 0.9102, 0.3707], ["O", 0.4759, 0.927, 0.2711], ["O", 0.3724, 0.2569, 0.5593], ["Be", 0.1992, 0.2479, 0.465], ["O", 0.2576, 0.5467, 0.8254], ["Be", 0.1807, 0.4681, 0.5082], ["Be", 0.1472, 0.2348, 0.6278], ["O", 0.6301, 0.305, 0.5831], ["Be", 0.7435, 0.0425, 0.4483], ["O", 0.9546, 0.0033, 0.3856], ["Be", 0.9461, 0.1422, 0.5377], ["O", 0.8606, 0.4207, 0.4085], ["Be", 0.4039, 0.6438, 0.3618], ["O", 0.2439, 0.5258, 0.3466], ["Be", 0.8783, 0.9862, 0.6256], ["Be", 0.5739, 0.544, 0.3698], ["O", 0.4442, 0.6453, 0.4453], ["Be", 0.892, 0.3268, 0.449], ["O", 0.455, 0.4226, 0.4074], ["O", 0.0817, 0.93, 0.7497], ["O", 0.614, 0.6331, 0.6651], ["O", 0.3676, 0.099, 0.7325], ["O", 0.3921, 0.0092, 0.3574], ["Be", 0.0196, 0.9831, 0.3312], ["Be", 0.3953, 0.9494, 0.6425], ["O", 0.0145, 0.3728, 0.7501], ["O", 0.1024, 0.7327, 0.5542], ["O", 0.0533, 0.2811, 0.6656], ["Be", 0.4016, 0.7204, 0.5008], ["Be", 0.7799, 0.3993, 0.6132], ["Be", 0.2816, 0.4238, 0.8461], ["O", 0.9789, 0.0284, 0.2721], ["Be", 0.3731, 0.1905, 0.6777], ["O", 0.1415, 0.5607, 0.6499], ["Be", 0.5105, 0.5988, 0.6125], ["Be", 0.0074, 0.8576, 0.6942], ["Be", 0.6709, 0.0358, 0.7905], ["Be", 0.2309, 0.0471, 0.7646], ["Be", 0.5563, 0.8874, 0.4007], ["Be", 0.8276, 0.9847, 0.7157], ["Be", 0.8547, 0.17, 0.3467], ["O", 0.9748, 0.1009, 0.7476], ["Be", 0.4787, 0.1187, 0.7775], ["Be", 0.0587, 0.0356, 0.5313], ["O", 0.483, 0.1257, 0.5111], ["Be", 0.6448, 0.376, 0.7836], ["Be", 0.804, 0.7862, 0.5512], ["Be", 0.4873, 0.2451, 0.3266], ["O", 0.4428, 0.7992, 0.3625], ["Be", 0.5279, 0.1339, 0.5784], ["O", 0.775, 0.3686, 0.7644], ["O", 0.2168, 0.753, 0.3116], ["Be", 0.6688, 0.449, 0.2519], ["O", 0.4, 0.081, 0.6207], ["Be", 0.6274, 0.5388, 0.5179], ["Be", 0.7562, 0.1544, 0.5417], ["Be", 0.6343, 0.6964, 0.2885], ["O", 0.3335, 0.7418, 0.7331], ["Be", 0.9542, 0.3584, 0.299], ["O", 0.6179, 0.4872, 0.7567], ["Be", 0.6494, 0.0253, 0.6443], ["O", 0.7969, 0.8064, 0.3206], ["Be", 0.7545, 0.758, 0.6389], ["O", 0.8015, 0.063, 0.661], ["Be", 0.6396, 0.9884, 0.2716], ["Be", 0.2754, 0.0436, 0.3456], ["Be", 0.5089, 0.3473, 0.598], ["O", 0.7532, 0.0129, 0.3228], ["O", 0.5534, 0.795, 0.5228], ["O", 0.9565, 0.6868, 0.2845], ["O", 0.0122, 0.2694, 0.3212], ["O", 0.9707, 0.0243, 0.8405], ["O", 0.6889, 0.8799, 0.4218], ["O", 0.8077, 0.6851, 0.5945], ["Be", 0.0354, 0.4189, 0.6819], ["O", 0.2234, 0.1528, 0.6511], ["Be", 0.5148, 0.0985, 0.3949], ["O", 0.1588, 0.292, 0.8742], ["Be", 0.3458, 0.1496, 0.5076], ["O", 0.4099, 0.4136, 0.8311], ["O", 0.0474, 0.1437, 0.4883], ["O", 0.1669, 0.2727, 0.4005], ["O", 0.7284, 0.9419, 0.7685], ["O", 0.8086, 0.1669, 0.8145], ["Be", 0.9165, 0.3738, 0.538], ["O", 0.7933, 0.2757, 0.3195], ["Be", 0.3935, 0.2648, 0.8252], ["O", 0.281, 0.4032, 0.492], ["O", 0.6267, 0.4166, 0.4858], ["Be", 0.1511, 0.3634, 0.3541], ["O", 0.7982, 0.4351, 0.235], ["O", 0.518, 0.9586, 0.6783], ["O", 0.5745, 0.0225, 0.4335], ["Be", 0.1755, 0.5975, 0.3113], ["O", 0.5237, 0.2502, 0.8147], ["O", 0.2904, 0.8, 0.6233], ["Be", 0.7448, 0.3292, 0.3689], ["Be", 0.1202, 0.142, 0.8525], ["Be", 0.0043, 0.1412, 0.4199], ["O", 0.8597, 0.3407, 0.6605], ["Be", 0.0939, 0.8633, 0.5382], ["O", 0.5829, 0.2624, 0.3851], ["H", 0.0106, 0.1285, 0.2747], ["H", 0.6543, 0.8256, 0.207], ["H", 0.453, 0.9849, 0.2484], ["H", 0.6742, 0.1165, 0.1964], ["H", 0.8875, 0.2805, 0.8677], ["H", 0.1606, 0.5232, 0.8286], ["H", 0.0814, 0.3081, 0.8848], ["H", 0.9404, 0.398, 0.9134]]}, "structure_after_r2scan": {"lattice_angstrom": [[10.97, 0.0, 0.0], [-5.485, 9.5, 0.0], [0.0, 0.0, 23.917]], "sites_fractional": [["W", 0.1413, 0.6211, 0.0513], ["S", 0.8074, 0.2868, 0.9857], ["S", 0.8089, 0.289, 0.1161], ["W", 0.3078, 0.9541, 0.0511], ["S", 0.9749, 0.6211, 0.9853], ["S", 0.9744, 0.6212, 0.1167], ["W", 0.1415, 0.1209, 0.0512], ["S", 0.808, 0.7875, 0.9851], ["S", 0.8082, 0.7876, 0.1166], ["W", 0.3083, 0.454, 0.0513], ["S", 0.9748, 0.1209, 0.9855], ["S", 0.9744, 0.1207, 0.1168], ["W", 0.4737, 0.7867, 0.0507], ["S", 0.1421, 0.4549, 0.9859], ["S", 0.1414, 0.4542, 0.117], ["W", 0.475, 0.2876, 0.0513], ["S", 0.1416, 0.9547, 0.9853], ["S", 0.141, 0.954, 0.1168], ["W", 0.6414, 0.621, 0.0509], ["S", 0.3089, 0.2874, 0.9858], ["S", 0.3081, 0.2874, 0.117], ["W", 0.8084, 0.9541, 0.0507], ["S", 0.4743, 0.6203, 0.9852], ["S", 0.4749, 0.621, 0.1168], ["W", 0.641, 0.1208, 0.0509], ["S", 0.3074, 0.7875, 0.9853], ["S", 0.3079, 0.7874, 0.1169], ["W", 0.8079, 0.4546, 0.051], ["S", 0.4744, 0.1209, 0.9855], ["S", 0.4746, 0.1206, 0.117], ["W", 0.9748, 0.7879, 0.0509], ["S", 0.641, 0.4541, 0.9853], ["S", 0.6416, 0.4547, 0.1168], ["W", 0.975, 0.2876, 0.0511], ["S", 0.641, 0.9539, 0.9852], ["S", 0.6408, 0.9531, 0.1159], ["Be", 0.1283, 0.7114, 0.6321], ["O", 0.7874, 0.0461, 0.514], ["O", 0.7731, 0.5023, 0.6705], ["Be", 0.3772, 0.8692, 0.3271], ["Be", 0.8833, 0.6412, 0.6401], ["Be", 0.8293, 0.6973, 0.2906], ["O", 0.8718, 0.1801, 0.4173], ["Be", 0.3189, 0.2647, 0.3965], ["Be", 0.8374, 0.5437, 0.4234], ["Be", 0.6424, 0.2998, 0.5159], ["Be", 0.3472, 0.3889, 0.5552], ["Be", 0.8708, 0.0666, 0.8091], ["Be", 0.907, 0.2339, 0.6412], ["Be", 0.507, 0.5144, 0.7872], ["Be", 0.8736, 0.7488, 0.4792], ["Be", 0.8185, 0.9411, 0.2828], ["O", 0.7121, 0.5426, 0.3892], ["Be", 0.4685, 0.9907, 0.4884], ["O", 0.339, 0.2066, 0.3403], ["O", 0.2384, 0.3865, 0.5975], ["O", 0.6893, 0.5994, 0.2596], ["O", 0.9239, 0.6453, 0.4712], ["O", 0.7172, 0.6995, 0.497], ["Be", 0.2528, 0.5326, 0.6092], ["O", 0.301, 0.1864, 0.4546], ["O", 0.2691, 0.6116, 0.5475], ["O", 0.4049, 0.6344, 0.647], ["Be", 0.8806, 0.3262, 0.7942], ["O", 0.0433, 0.505, 0.2757], ["O", 0.5284, 0.6249, 0.3333], ["O", 0.5254, 0.0139, 0.7891], ["O", 0.7717, 0.2766, 0.5021], ["O", 0.8829, 0.8898, 0.6822], ["O", 0.0105, 0.0891, 0.5894], ["Be", 0.9749, 0.6118, 0.5278], ["Be", 0.1058, 0.7948, 0.3085], ["Be", 0.0124, 0.002, 0.7838], ["O", 0.9023, 0.4945, 0.5715], ["Be", 0.9397, 0.5516, 0.2571], ["O", 0.2443, 0.1394, 0.8256], ["Be", 0.6123, 0.7568, 0.4736], ["Be", 0.0317, 0.2571, 0.7327], ["O", 0.9612, 0.8717, 0.5205], ["Be", 0.2848, 0.12, 0.6005], ["Be", 0.6738, 0.9272, 0.555], ["Be", 0.3947, 0.4962, 0.449], ["O", 0.0344, 0.4226, 0.491], ["O", 0.2012, 0.0244, 0.5467], ["O", 0.0286, 0.7484, 0.6658], ["O", 0.5779, 0.3001, 0.2754], ["Be", 0.8081, 0.4076, 0.7078], ["Be", 0.306, 0.6994, 0.672], ["O", 0.4629, 0.6122, 0.7595], ["O", 0.7056, 0.1377, 0.2332], ["O", 0.939, 0.4087, 0.863], ["O", 0.6318, 0.063, 0.5858], ["O", 0.13, 0.9359, 0.3313], ["Be", 0.7144, 0.2804, 0.2612], ["O", 0.9121, 0.2507, 0.5753], ["O", 0.5207, 0.5132, 0.5687], ["O", 0.4955, 0.3557, 0.6666], ["Be", 0.3496, 0.6463, 0.7757], ["O", 0.7531, 0.8716, 0.5949], ["Be", 0.59, 0.4013, 0.4246], ["O", 0.6703, 0.8503, 0.246], ["O", 0.3579, 0.8438, 0.5041], ["Be", 0.464, 0.9079, 0.7397], ["Be", 0.6232, 0.4897, 0.6938], ["Be", 0.2629, 0.7588, 0.5541], ["Be", 0.4987, 0.6448, 0.6991], ["Be", 0.7982, 0.911, 0.3727], ["O", 0.4785, 0.9307, 0.2705], ["O", 0.3768, 0.2624, 0.5623], ["Be", 0.2034, 0.2528, 0.4671], ["O", 0.2536, 0.5505, 0.8247], ["Be", 0.1846, 0.4728, 0.5107], ["Be", 0.1538, 0.2428, 0.6321], ["O", 0.6353, 0.3123, 0.5859], ["Be", 0.7467, 0.0456, 0.4502], ["O", 0.9582, 0.0065, 0.3865], ["Be", 0.9513, 0.148, 0.5402], ["O", 0.8653, 0.4251, 0.4088], ["Be", 0.4054, 0.6456, 0.3549], ["O", 0.2468, 0.5277, 0.3443], ["Be", 0.8842, 0.9932, 0.6288], ["Be", 0.5782, 0.5489, 0.3712], ["O", 0.45, 0.6518, 0.4506], ["Be", 0.8969, 0.3322, 0.45], ["O", 0.4585, 0.4287, 0.409], ["O", 0.0873, 0.9365, 0.754], ["O", 0.6208, 0.6407, 0.669], ["O", 0.3739, 0.1113, 0.7379], ["O", 0.397, 0.0125, 0.3577], ["Be", 0.024, 0.9868, 0.3321], ["Be", 0.402, 0.9564, 0.6452], ["O", 0.0192, 0.3822, 0.7552], ["O", 0.106, 0.7376, 0.5577], ["O", 0.0589, 0.2884, 0.6704], ["Be", 0.4075, 0.7258, 0.5045], ["Be", 0.7859, 0.4054, 0.6162], ["Be", 0.2758, 0.4274, 0.8453], ["O", 0.982, 0.031, 0.2725], ["Be", 0.3774, 0.1989, 0.6822], ["O", 0.1474, 0.5675, 0.654], ["Be", 0.5168, 0.6042, 0.6163], ["Be", 0.0146, 0.8656, 0.698], ["Be", 0.6771, 0.0458, 0.7954], ["Be", 0.2356, 0.0543, 0.7698], ["Be", 0.5549, 0.883, 0.4036], ["Be", 0.8321, 0.9934, 0.7192], ["Be", 0.8577, 0.1721, 0.3476], ["O", 0.9789, 0.1081, 0.7521], ["Be", 0.4841, 0.1283, 0.7834], ["Be", 0.063, 0.0402, 0.5341], ["O", 0.4877, 0.1309, 0.5138], ["Be", 0.6477, 0.3815, 0.7886], ["Be", 0.81, 0.7909, 0.5552], ["Be", 0.4918, 0.248, 0.3283], ["O", 0.4475, 0.8006, 0.3617], ["Be", 0.533, 0.1408, 0.5813], ["O", 0.7748, 0.3702, 0.7686], ["O", 0.2198, 0.7557, 0.3119], ["Be", 0.6733, 0.4527, 0.2513], ["O", 0.4053, 0.0873, 0.6238], ["Be", 0.6303, 0.5424, 0.5204], ["Be", 0.7606, 0.16, 0.5442], ["Be", 0.6394, 0.699, 0.2876], ["O", 0.3415, 0.7519, 0.7363], ["Be", 0.9572, 0.3607, 0.2993], ["O", 0.6197, 0.4913, 0.7612], ["Be", 0.6564, 0.0349, 0.6477], ["O", 0.7998, 0.8087, 0.3209], ["Be", 0.7616, 0.7654, 0.6431], ["O", 0.8083, 0.0705, 0.6641], ["Be", 0.6425, 0.9919, 0.2715], ["Be", 0.2796, 0.0465, 0.3462], ["Be", 0.5136, 0.3539, 0.6013], ["O", 0.7557, 0.0167, 0.3229], ["O", 0.559, 0.8019, 0.5269], ["O", 0.9615, 0.6916, 0.282], ["O", 0.015, 0.2721, 0.322], ["O", 0.9705, 0.0225, 0.8438], ["O", 0.6924, 0.8821, 0.4238], ["O", 0.816, 0.6926, 0.5993], ["Be", 0.0407, 0.4269, 0.6865], ["O", 0.2281, 0.1587, 0.6548], ["Be", 0.5184, 0.1003, 0.3964], ["O", 0.1488, 0.2937, 0.8716], ["Be", 0.3512, 0.1558, 0.5101], ["O", 0.4061, 0.4174, 0.8338], ["O", 0.0514, 0.1476, 0.4904], ["O", 0.1706, 0.2774, 0.402], ["O", 0.7312, 0.9497, 0.7714], ["O", 0.8134, 0.1711, 0.8214], ["Be", 0.9216, 0.3786, 0.5397], ["O", 0.7961, 0.2798, 0.3191], ["Be", 0.3959, 0.2711, 0.8306], ["O", 0.2847, 0.4077, 0.4946], ["O", 0.6284, 0.4203, 0.4879], ["Be", 0.1546, 0.3658, 0.3545], ["O", 0.8007, 0.437, 0.2322], ["O", 0.5249, 0.9691, 0.6821], ["O", 0.5744, 0.0216, 0.4355], ["Be", 0.1759, 0.5999, 0.311], ["O", 0.5281, 0.2583, 0.8218], ["O", 0.2966, 0.8067, 0.6266], ["Be", 0.7489, 0.3335, 0.3691], ["Be", 0.1197, 0.1414, 0.8551], ["Be", 0.0079, 0.1443, 0.4214], ["O", 0.8644, 0.3459, 0.6639], ["Be", 0.0986, 0.8685, 0.5414], ["O", 0.5871, 0.2652, 0.3866], ["H", 0.0141, 0.1313, 0.2743], ["H", 0.6631, 0.8342, 0.2063], ["H", 0.4564, 0.9922, 0.2498], ["H", 0.6705, 0.1183, 0.1955], ["H", 0.8659, 0.3224, 0.8805], ["H", 0.1551, 0.5165, 0.8168], ["H", 0.0669, 0.3006, 0.8813], ["H", 0.9331, 0.4879, 0.8776]]}, "definitions": "The barrier for holes is the channel's valence edge less the insulator's, and that for electrons is the insulator's conduction edge less the channel's. By our own rule, the glass's valence edge passes over one filled level for every 20 anions, which in oxides usually puts it 0.2 to 0.7 eV under the highest, and with nitrogen can put it further. Its conduction edge passes over up to as many empty levels that are spread over fewer than ten atoms.", "run_times": ["r²SCAN and HSE06 on the channel in our DFT code, 2 runs (3 to 12 atoms): 22 to 28 s each on 16 vCPUs (AMD EPYC, Intel Xeon).", "melt, quench and vibrations of the glass with PET-MAD, 6 runs (152 atoms): 3,662 to 5,825 s each on 4 vCPUs (AMD EPYC).", "r²SCAN relaxation of the glass in our DFT code, 6 runs (152 atoms): 61 to 230 s each on 16 vCPUs (AMD EPYC, Intel Xeon).", "levels of the glass in our DFT code, once with HSE06 and twice with dielectric-dependent PBE0, 6 runs (152 atoms): 126 to 235 s each on 16 vCPUs (AMD EPYC, Intel Xeon).", "melt and quench of the film with PET-MAD, 16 runs (180 atoms): 1,250 to 4,261 s each on 4 vCPUs (AMD EPYC, Intel Xeon).", "relaxation of the sheet on the film with PET-MAD and D3, 16 runs (216 atoms): 903 to 1,410 s each on 4 vCPUs (AMD EPYC).", "r²SCAN+rVV10 relaxation of the stack in our DFT code, 16 runs (216 atoms): 51 to 96 s each on 16 vCPUs (AMD EPYC, Intel Xeon)."]}